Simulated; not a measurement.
{"material": "amorphous Mg₂Y₂O₅ on GaN", "family": "amorphous insulators on GaN and silicon carbide", "design": {"channel": "GaN", "host": "Y", "guest": "Mg", "share": 0.5, "nitrogen": 0}, "what": "one periodic stack of amorphous Mg₂Y₂O₅ and GaN(0001), with two interfaces", "formula": "Ga120Mg26Y26H18N120O74", "method": "Quenched from the melt with the learned potential PET-MAD, and partly relaxed in r²SCAN with the channel's inner planes held. The barriers use this stack's line-up, HSE06 edges for the channel, and dielectric-dependent PBE0 edges for the vibrating glass. The channel is two mirrored halves, whose backs are capped with hydrogen and face each other across a gap.", "check_against_measurements": {"summary": "Barriers for holes were compared with 18 photoemission values from three groups, mostly of simple oxides on GaN. A change of insulator within one group's values was 0.63 eV off, against 1.03 eV for predicting no change, but among the metal oxides alone it was hardly better than predicting no change. Barriers for electrons failed the same check (1.6 eV off, no better than no change), and oxynitrides, the interface's own dipole and the other properties are unchecked.", "properties": {"barrier for holes": {"bar": "missed, with an error in a change of 0.63 eV, where 0.5 was allowed and predicting no change gives 1.03", "least_change_taken_as_resolved": "0.65 eV"}}, "failed": {"barrier for electrons": "an error in a change of 1.63 eV, against a bar of 0.50 and 1.60 for predicting no change"}}, "known_limit": "Against 12 measured cases on GaN and SiC, ten of this method's conduction edges were within about 0.8 eV, as often high as low. MgO's was about 3 eV too low, and that of an oxide of Al and Ti 1.5 eV too high. So a change in the barrier for electrons between insulators was no better than predicting none.", "caveats": ["By our own rule, a cell is partly crystallised if its cations' strongest Bragg peak is over half a perfect crystal's. Glassy ones have 0.15 to 0.4 of it, and some lie between.", "The hybrid's gaps of these glasses can miss those of real films by about 2 eV either way. Silica's is 9.9 eV against a measured 8.9 (Afanas'ev and Stesmans, 2000), and MgO's barriers on GaN are 2.3 eV for holes and 0.1 for electrons, against a measured 1.2 and 2.8 (Supardan and colleagues, 2019)."], "against_photoemission": "This very pair wasn't compared. In the check's MgO on GaN, the insulator's conduction edge over the channel's valence edge is 2.91 eV below one group's measured value, and the barrier for holes is 1.12 eV above one group's measured value. This design may miss by another amount.", "quench_ps": 13.8, "partly_crystallised": false, "strongest_bragg_peak_of_the_cations": 0.403, "barriers_ev": {"electrons": 1.595, "holes": 0.922}, "r2scan_gap_at_one_k_point_ev": 2.378, "largest_force_left_ev_angstrom": 0.236, "structure_from_learned_potential": {"lattice_angstrom": [[9.567, 5.524, 0.0], [-9.567, 5.524, 0.0], [0.0, 0.0, 47.468]], "sites_fractional": [["Ga", 0.0016, 0.4985, 0.5902], ["Ga", 0.1643, 0.8291, 0.5886], ["Ga", 0.0032, 0.9953, 0.5936], ["Ga", 0.168, 0.3292, 0.5824], ["Ga", 0.3326, 0.6651, 0.5907], ["Ga", 0.3396, 0.167, 0.5924], ["Ga", 0.5078, 0.4974, 0.5922], ["Ga", 0.667, 0.8285, 0.5931], ["Ga", 0.5021, 0.0009, 0.5913], ["Ga", 0.667, 0.3288, 0.5919], ["Ga", 0.8345, 0.6684, 0.5918], ["Ga", 0.8314, 0.1588, 0.5923], ["N", 0.1673, 0.6621, 0.5763], ["N", 0.3344, 0.9991, 0.5775], ["N", 0.1692, 0.1624, 0.5778], ["N", 0.3371, 0.498, 0.5782], ["N", 0.5009, 0.8309, 0.5783], ["N", 0.5027, 0.3313, 0.5775], ["N", 0.6661, 0.6647, 0.5775], ["N", 0.8356, 0.9954, 0.5788], ["N", 0.6709, 0.1656, 0.5774], ["N", 0.8341, 0.4983, 0.5782], ["N", 0.9985, 0.8323, 0.5767], ["N", 0.9991, 0.3284, 0.5776], ["Ga", 0.1668, 0.6662, 0.5357], ["Ga", 0.3341, 0.0002, 0.5365], ["Ga", 0.1668, 0.1628, 0.5358], ["Ga", 0.3366, 0.5023, 0.5357], ["Ga", 0.5012, 0.8339, 0.5369], ["Ga", 0.5005, 0.3331, 0.5367], ["Ga", 0.667, 0.6671, 0.5368], ["Ga", 0.8336, 0.9989, 0.5374], ["Ga", 0.667, 0.1668, 0.5366], ["Ga", 0.8326, 0.5, 0.5369], ["Ga", 0.9988, 0.833, 0.5363], ["Ga", 0.9973, 0.3325, 0.5355], ["N", 0.0, 0.5, 0.5229], ["N", 0.1667, 0.8333, 0.5229], ["N", 0.0, 0.0, 0.5229], ["N", 0.1667, 0.3333, 0.5229], ["N", 0.3333, 0.6667, 0.5229], ["N", 0.3333, 0.1667, 0.5229], ["N", 0.5, 0.5, 0.5229], ["N", 0.6667, 0.8333, 0.5229], ["N", 0.5, 0.0, 0.5229], ["N", 0.6667, 0.3333, 0.5229], ["N", 0.8333, 0.6667, 0.5229], ["N", 0.8333, 0.1667, 0.5229], ["Ga", 0.0, 0.5, 0.4817], ["Ga", 0.1667, 0.8333, 0.4817], ["Ga", 0.0, 0.0, 0.4817], ["Ga", 0.1667, 0.3333, 0.4817], ["Ga", 0.3333, 0.6667, 0.4817], ["Ga", 0.3333, 0.1667, 0.4817], ["Ga", 0.5, 0.5, 0.4817], ["Ga", 0.6667, 0.8333, 0.4817], ["Ga", 0.5, 0.0, 0.4817], ["Ga", 0.6667, 0.3333, 0.4817], ["Ga", 0.8333, 0.6667, 0.4817], ["Ga", 0.8333, 0.1667, 0.4817], ["N", 0.1667, 0.6667, 0.4682], ["N", 0.3333, 1.0, 0.4682], ["N", 0.1667, 0.1667, 0.4682], ["N", 0.3333, 0.5, 0.4682], ["N", 0.5, 0.8333, 0.4682], ["N", 0.5, 0.3333, 0.4682], ["N", 0.6667, 0.6667, 0.4682], ["N", 0.8333, 1.0, 0.4682], ["N", 0.6667, 0.1667, 0.4682], ["N", 0.8333, 0.5, 0.4682], ["N", 0.0, 0.8333, 0.4682], ["N", 1.0, 0.3333, 0.4682], ["Ga", 0.1667, 0.6667, 0.4269], ["Ga", 0.3333, 1.0, 0.4269], ["Ga", 0.1667, 0.1667, 0.4269], ["Ga", 0.3333, 0.5, 0.4269], ["Ga", 0.5, 0.8333, 0.4269], ["Ga", 0.5, 0.3333, 0.4269], ["Ga", 0.6667, 0.6667, 0.4269], ["Ga", 0.8333, 1.0, 0.4269], ["Ga", 0.6667, 0.1667, 0.4269], ["Ga", 0.8333, 0.5, 0.4269], ["Ga", 0.0, 0.8333, 0.4269], ["Ga", 1.0, 0.3333, 0.4269], ["N", 0.0, 0.5, 0.4135], ["N", 0.1667, 0.8333, 0.4135], ["N", 0.0, 0.0, 0.4135], ["N", 0.1667, 0.3333, 0.4135], ["N", 0.3333, 0.6667, 0.4135], ["N", 0.3333, 0.1667, 0.4135], ["N", 0.5, 0.5, 0.4135], ["N", 0.6667, 0.8333, 0.4135], ["N", 0.5, 0.0, 0.4135], ["N", 0.6667, 0.3333, 0.4135], ["N", 0.8333, 0.6667, 0.4135], ["N", 0.8333, 0.1667, 0.4135], ["Ga", 0.0, 0.5, 0.3722], ["Ga", 0.1667, 0.8333, 0.3722], ["Ga", 0.0, 0.0, 0.3722], ["Ga", 0.1667, 0.3333, 0.3722], ["Ga", 0.3333, 0.6667, 0.3722], ["Ga", 0.3333, 0.1667, 0.3722], ["Ga", 0.5, 0.5, 0.3722], ["Ga", 0.6667, 0.8333, 0.3722], ["Ga", 0.5, 0.0, 0.3722], ["Ga", 0.6667, 0.3333, 0.3722], ["Ga", 0.8333, 0.6667, 0.3722], ["Ga", 0.8333, 0.1667, 0.3722], ["N", 0.1667, 0.6667, 0.3587], ["N", 0.3333, 1.0, 0.3587], ["N", 0.1667, 0.1667, 0.3587], ["N", 0.3333, 0.5, 0.3587], ["N", 0.5, 0.8333, 0.3587], ["N", 0.5, 0.3333, 0.3587], ["N", 0.6667, 0.6667, 0.3587], ["N", 0.8333, 1.0, 0.3587], ["N", 0.6667, 0.1667, 0.3587], ["N", 0.8333, 0.5, 0.3587], ["N", 0.0, 0.8333, 0.3587], ["N", 1.0, 0.3333, 0.3587], ["H", 0.3333, 1.0, 0.3373], ["H", 0.1667, 0.1667, 0.3373], ["H", 0.3333, 0.5, 0.3373], ["H", 0.5, 0.8333, 0.3373], ["H", 0.6667, 0.6667, 0.3373], ["H", 0.6667, 0.1667, 0.3373], ["H", 0.8333, 0.5, 0.3373], ["H", 0.0, 0.8333, 0.3373], ["H", 1.0, 0.3333, 0.3373], ["Ga", 0.0043, 0.5102, 0.0015], ["Ga", 0.1698, 0.8441, 0.9994], ["Ga", 0.0007, 0.0057, 0.9992], ["Ga", 0.1688, 0.3392, 0.9991], ["Ga", 0.3388, 0.6771, 0.9988], ["Ga", 0.3402, 0.1774, 0.0008], ["Ga", 0.5019, 0.5032, 0.9975], ["Ga", 0.6688, 0.8372, 0.0087], ["Ga", 0.5052, 0.0099, 0.9983], ["Ga", 0.6758, 0.344, 0.0006], ["Ga", 0.836, 0.6745, 0.0009], ["Ga", 0.8334, 0.1707, 0.9995], ["N", 0.1726, 0.6777, 0.0133], ["N", 0.3378, 0.0069, 0.0131], ["N", 0.1692, 0.1728, 0.0133], ["N", 0.3368, 0.508, 0.0123], ["N", 0.5035, 0.8424, 0.0136], ["N", 0.5068, 0.3421, 0.0138], ["N", 0.6656, 0.6685, 0.0142], ["N", 0.8356, 0.0054, 0.014], ["N", 0.669, 0.1716, 0.0137], ["N", 0.8386, 0.5101, 0.0147], ["N", 0.0036, 0.8416, 0.0137], ["N", 0.0014, 0.3386, 0.0131], ["Ga", 0.1675, 0.6684, 0.0545], ["Ga", 0.3339, 0.0008, 0.0543], ["Ga", 0.1673, 0.1678, 0.0544], ["Ga", 0.334, 0.5009, 0.0537], ["Ga", 0.4979, 0.8344, 0.0554], ["Ga", 0.5011, 0.3345, 0.0546], ["Ga", 0.666, 0.664, 0.0556], ["Ga", 0.8362, 0.003, 0.0557], ["Ga", 0.6668, 0.167, 0.0545], ["Ga", 0.8338, 0.5007, 0.0552], ["Ga", 0.0011, 0.8346, 0.0546], ["Ga", 0.0006, 0.334, 0.0544], ["N", 0.0, 0.5, 0.0682], ["N", 0.1667, 0.8333, 0.0682], ["N", 0.0, 0.0, 0.0682], ["N", 0.1667, 0.3333, 0.0682], ["N", 0.3333, 0.6667, 0.0682], ["N", 0.3333, 0.1667, 0.0682], ["N", 0.5, 0.5, 0.0682], ["N", 0.6667, 0.8333, 0.0682], ["N", 0.5, 0.0, 0.0682], ["N", 0.6667, 0.3333, 0.0682], ["N", 0.8333, 0.6667, 0.0682], ["N", 0.8333, 0.1667, 0.0682], ["Ga", 0.0, 0.5, 0.1094], ["Ga", 0.1667, 0.8333, 0.1094], ["Ga", 0.0, 0.0, 0.1094], ["Ga", 0.1667, 0.3333, 0.1094], ["Ga", 0.3333, 0.6667, 0.1094], ["Ga", 0.3333, 0.1667, 0.1094], ["Ga", 0.5, 0.5, 0.1094], ["Ga", 0.6667, 0.8333, 0.1094], ["Ga", 0.5, 0.0, 0.1094], ["Ga", 0.6667, 0.3333, 0.1094], ["Ga", 0.8333, 0.6667, 0.1094], ["Ga", 0.8333, 0.1667, 0.1094], ["N", 0.1667, 0.6667, 0.1229], ["N", 0.3333, 1.0, 0.1229], ["N", 0.1667, 0.1667, 0.1229], ["N", 0.3333, 0.5, 0.1229], ["N", 0.5, 0.8333, 0.1229], ["N", 0.5, 0.3333, 0.1229], ["N", 0.6667, 0.6667, 0.1229], ["N", 0.8333, 1.0, 0.1229], ["N", 0.6667, 0.1667, 0.1229], ["N", 0.8333, 0.5, 0.1229], ["N", 0.0, 0.8333, 0.1229], ["N", 1.0, 0.3333, 0.1229], ["Ga", 0.1667, 0.6667, 0.1641], ["Ga", 0.3333, 1.0, 0.1641], ["Ga", 0.1667, 0.1667, 0.1641], ["Ga", 0.3333, 0.5, 0.1641], ["Ga", 0.5, 0.8333, 0.1641], ["Ga", 0.5, 0.3333, 0.1641], ["Ga", 0.6667, 0.6667, 0.1641], ["Ga", 0.8333, 1.0, 0.1641], ["Ga", 0.6667, 0.1667, 0.1641], ["Ga", 0.8333, 0.5, 0.1641], ["Ga", 0.0, 0.8333, 0.1641], ["Ga", 1.0, 0.3333, 0.1641], ["N", 0.0, 0.5, 0.1776], ["N", 0.1667, 0.8333, 0.1776], ["N", 0.0, 0.0, 0.1776], ["N", 0.1667, 0.3333, 0.1776], ["N", 0.3333, 0.6667, 0.1776], ["N", 0.3333, 0.1667, 0.1776], ["N", 0.5, 0.5, 0.1776], ["N", 0.6667, 0.8333, 0.1776], ["N", 0.5, 0.0, 0.1776], ["N", 0.6667, 0.3333, 0.1776], ["N", 0.8333, 0.6667, 0.1776], ["N", 0.8333, 0.1667, 0.1776], ["Ga", 0.0, 0.5, 0.2189], ["Ga", 0.1667, 0.8333, 0.2189], ["Ga", 0.0, 0.0, 0.2189], ["Ga", 0.1667, 0.3333, 0.2189], ["Ga", 0.3333, 0.6667, 0.2189], ["Ga", 0.3333, 0.1667, 0.2189], ["Ga", 0.5, 0.5, 0.2189], ["Ga", 0.6667, 0.8333, 0.2189], ["Ga", 0.5, 0.0, 0.2189], ["Ga", 0.6667, 0.3333, 0.2189], ["Ga", 0.8333, 0.6667, 0.2189], ["Ga", 0.8333, 0.1667, 0.2189], ["N", 0.1667, 0.6667, 0.2323], ["N", 0.3333, 1.0, 0.2323], ["N", 0.1667, 0.1667, 0.2323], ["N", 0.3333, 0.5, 0.2323], ["N", 0.5, 0.8333, 0.2323], ["N", 0.5, 0.3333, 0.2323], ["N", 0.6667, 0.6667, 0.2323], ["N", 0.8333, 1.0, 0.2323], ["N", 0.6667, 0.1667, 0.2323], ["N", 0.8333, 0.5, 0.2323], ["N", 0.0, 0.8333, 0.2323], ["N", 1.0, 0.3333, 0.2323], ["H", 0.3333, 1.0, 0.2538], ["H", 0.1667, 0.1667, 0.2538], ["H", 0.3333, 0.5, 0.2538], ["H", 0.5, 0.8333, 0.2538], ["H", 0.6667, 0.6667, 0.2538], ["H", 0.6667, 0.1667, 0.2538], ["H", 0.8333, 0.5, 0.2538], ["H", 0.0, 0.8333, 0.2538], ["H", 1.0, 0.3333, 0.2538], ["Y", 0.4825, 0.8413, 0.6551], ["O", 0.5462, 0.2671, 0.9086], ["Mg", 0.3403, 0.3502, 0.9388], ["O", 0.2298, 0.4501, 0.7992], ["Mg", 0.5014, 0.3134, 0.6554], ["O", 0.3663, 0.2941, 0.7361], ["O", 0.5891, 0.1746, 0.7454], ["Mg", 0.9785, 0.9047, 0.7101], ["O", 0.3519, 0.1907, 0.9618], ["O", 0.1882, 0.5825, 0.7306], ["O", 0.5383, 0.1878, 0.6848], ["O", 0.1116, 0.2857, 0.7502], ["Y", 0.6252, 0.9322, 0.9261], ["Mg", 0.3297, 0.8606, 0.9403], ["Y", 0.6911, 0.4232, 0.8791], ["Y", 0.7545, 0.7225, 0.7657], ["Mg", 0.6398, 0.8178, 0.7045], ["O", 0.8357, 0.312, 0.6779], ["Mg", 0.7931, 0.7616, 0.883], ["O", 0.1476, 0.5965, 0.849], ["O", 0.9877, 0.0757, 0.6953], ["O", 0.8139, 0.622, 0.9073], ["Y", 0.1138, 0.8463, 0.7767], ["O", 0.5078, 0.4895, 0.631], ["O", 0.5042, 0.0169, 0.959], ["Y", 0.2056, 0.984, 0.6526], ["O", 0.662, 0.3194, 0.6308], ["Y", 0.9561, 0.5791, 0.8221], ["O", 0.8026, 0.0693, 0.9049], ["O", 0.7962, 0.8025, 0.6885], ["O", 0.8325, 0.6934, 0.9631], ["Y", 0.8515, 0.9884, 0.6589], ["Mg", 0.4639, 0.0008, 0.771], ["Y", 0.051, 0.4372, 0.7665], ["Y", 0.4563, 0.5782, 0.8754], ["O", 0.3163, 0.6493, 0.6298], ["O", 0.3483, 0.3665, 0.8565], ["O", 0.831, 0.1641, 0.9609], ["Mg", 0.1853, 0.3401, 0.8336], ["O", 0.1856, 0.164, 0.9159], ["Mg", 0.8556, 0.343, 0.9464], ["O", 0.0081, 0.49, 0.6292], ["O", 0.7906, 0.064, 0.832], ["Mg", 0.6632, 0.1618, 0.6542], ["O", 0.985, 0.7538, 0.734], ["O", 0.3663, 0.3436, 0.6814], ["O", 0.6883, 0.7632, 0.8072], ["O", 0.8728, 0.411, 0.7337], ["O", 0.6548, 0.5885, 0.8592], ["O", 0.4547, 0.9346, 0.9032], ["Y", 0.2774, 0.7986, 0.8714], ["Y", 0.5233, 0.4998, 0.713], ["O", 0.6796, 0.5065, 0.6821], ["Mg", 0.6723, 0.662, 0.6546], ["O", 0.3332, 0.4885, 0.9114], ["O", 0.1733, 0.348, 0.9601], ["O", 0.8413, 0.1574, 0.6313], ["Mg", 0.4863, 0.1105, 0.8838], ["Mg", 0.7117, 0.2402, 0.711], ["O", 0.0561, 0.2629, 0.8656], ["O", 0.8183, 0.6621, 0.6299], ["O", 0.2886, 0.8211, 0.6721], ["O", 0.8617, 0.4208, 0.8576], ["Mg", 0.8772, 0.0883, 0.8679], ["Mg", 0.1748, 0.0436, 0.947], ["Y", 0.1876, 0.1447, 0.8711], ["O", 0.0268, 0.0045, 0.6321], ["Y", 0.6972, 0.3742, 0.7708], ["Mg", 0.0216, 0.4203, 0.8744], ["O", 0.5637, 0.0823, 0.8062], ["Mg", 0.271, 0.6416, 0.8119], ["O", 0.9416, 0.9485, 0.8672], ["Mg", 0.015, 0.4482, 0.7024], ["Mg", 0.5259, 0.2061, 0.9467], ["O", 0.185, 0.9859, 0.7003], ["Mg", 0.6734, 0.6264, 0.9373], ["Y", 0.943, 0.9503, 0.8185], ["O", 0.356, 0.8918, 0.7378], ["O", 0.0068, 0.5253, 0.9625], ["Y", 0.1768, 0.7664, 0.7112], ["O", 0.4332, 0.7455, 0.8504], ["O", 0.9519, 0.9144, 0.7733], ["O", 0.3513, 0.7152, 0.9608], ["O", 0.1153, 0.6425, 0.7887], ["O", 0.6588, 0.9788, 0.6822], ["O", 0.7826, 0.5774, 0.7961], ["O", 0.1695, 0.8679, 0.9592], ["Mg", 0.6209, 0.5514, 0.8182], ["O", 0.3447, 0.1722, 0.6309], ["O", 0.002, 0.0232, 0.961], ["Y", 0.3985, 0.1166, 0.7205], ["O", 0.3087, 0.0527, 0.7796], ["Y", 0.199, 0.535, 0.9352], ["O", 0.1422, 0.8082, 0.6262], ["O", 0.004, 0.6053, 0.684], ["O", 0.561, 0.7065, 0.7389], ["O", 0.5078, 0.5023, 0.9593], ["Y", 0.9853, 0.6793, 0.937], ["Y", 0.831, 0.5019, 0.6525], ["O", 0.4977, 0.3588, 0.7988], ["O", 0.1598, 0.1538, 0.8192], ["Y", 0.1685, 0.2543, 0.7081], ["O", 0.4977, 0.6527, 0.6799], ["O", 0.0366, 0.814, 0.8202], ["O", 0.1286, 0.3916, 0.6773], ["O", 0.8621, 0.3665, 0.7974], ["O", 0.1802, 0.7134, 0.9124], ["O", 0.6982, 0.3467, 0.9626], ["Y", 0.9958, 0.1777, 0.9311], ["Mg", 0.9722, 0.3241, 0.6507], ["Y", 0.5864, 0.8861, 0.8185], ["Y", 0.3376, 0.4872, 0.6548], ["Mg", 0.744, 0.2241, 0.8276], ["Mg", 0.156, 0.6675, 0.6471], ["O", 0.6388, 0.7476, 0.9093], ["O", 0.9913, 0.3806, 0.9157], ["Y", 0.4166, 0.1539, 0.8214], ["Y", 0.2703, 0.2794, 0.778], ["Mg", 0.8461, 0.5733, 0.7151], ["O", 0.518, 0.0122, 0.6294], ["Mg", 0.3828, 0.7207, 0.7485], ["O", 0.4202, 0.7964, 0.7873], ["O", 0.664, 0.8207, 0.6322], ["O", 0.5913, 0.2305, 0.852], ["O", 0.3054, 0.0202, 0.8628], ["O", 0.6891, 0.5258, 0.7412]]}, "structure_after_r2scan": {"lattice_angstrom": [[9.567, 5.524, 0.0], [-9.567, 5.524, 0.0], [0.0, 0.0, 47.468]], "sites_fractional": [["Ga", 0.9979, 0.4974, 0.5902], ["Ga", 0.1648, 0.8328, 0.5911], ["Ga", 0.9973, 0.9949, 0.5915], ["Ga", 0.1658, 0.3293, 0.5826], ["Ga", 0.3341, 0.6653, 0.5889], ["Ga", 0.3359, 0.1666, 0.592], ["Ga", 0.4993, 0.4974, 0.5928], ["Ga", 0.6644, 0.8285, 0.5937], ["Ga", 0.4987, 0.9976, 0.5917], ["Ga", 0.6629, 0.3293, 0.5915], ["Ga", 0.8303, 0.6656, 0.5925], ["Ga", 0.8271, 0.1558, 0.5918], ["N", 0.1646, 0.6646, 0.5772], ["N", 0.3329, 0.9989, 0.5777], ["N", 0.1658, 0.1619, 0.5772], ["N", 0.3333, 0.4968, 0.5766], ["N", 0.5019, 0.8323, 0.5775], ["N", 0.499, 0.3326, 0.5775], ["N", 0.6631, 0.6641, 0.5782], ["N", 0.8305, 0.9934, 0.5779], ["N", 0.6665, 0.1647, 0.5777], ["N", 0.8313, 0.4974, 0.5781], ["N", 0.9973, 0.8298, 0.5775], ["N", 0.996, 0.3276, 0.5778], ["Ga", 0.1663, 0.6671, 0.5364], ["Ga", 0.3337, 0.9998, 0.5369], ["Ga", 0.1668, 0.1634, 0.5357], ["Ga", 0.336, 0.5016, 0.5354], ["Ga", 0.502, 0.8346, 0.5368], ["Ga", 0.5001, 0.3336, 0.5369], ["Ga", 0.6665, 0.667, 0.5373], ["Ga", 0.8323, 0.9983, 0.537], ["Ga", 0.6662, 0.1665, 0.5368], ["Ga", 0.8322, 0.5001, 0.537], ["Ga", 0.9991, 0.8321, 0.5368], ["Ga", 0.9971, 0.3324, 0.5357], ["N", 0.0, 0.5, 0.5229], ["N", 0.1667, 0.8333, 0.5229], ["N", 0.0, 0.0, 0.5229], ["N", 0.1667, 0.3333, 0.5229], ["N", 0.3333, 0.6667, 0.5229], ["N", 0.3333, 0.1667, 0.5229], ["N", 0.5, 0.5, 0.5229], ["N", 0.6667, 0.8333, 0.5229], ["N", 0.5, 0.0, 0.5229], ["N", 0.6667, 0.3333, 0.5229], ["N", 0.8333, 0.6667, 0.5229], ["N", 0.8333, 0.1667, 0.5229], ["Ga", 0.0, 0.5, 0.4817], ["Ga", 0.1667, 0.8333, 0.4817], ["Ga", 0.0, 0.0, 0.4817], ["Ga", 0.1667, 0.3333, 0.4817], ["Ga", 0.3333, 0.6667, 0.4817], ["Ga", 0.3333, 0.1667, 0.4817], ["Ga", 0.5, 0.5, 0.4817], ["Ga", 0.6667, 0.8333, 0.4817], ["Ga", 0.5, 0.0, 0.4817], ["Ga", 0.6667, 0.3333, 0.4817], ["Ga", 0.8333, 0.6667, 0.4817], ["Ga", 0.8333, 0.1667, 0.4817], ["N", 0.1667, 0.6667, 0.4682], ["N", 0.3333, 1.0, 0.4682], ["N", 0.1667, 0.1667, 0.4682], ["N", 0.3333, 0.5, 0.4682], ["N", 0.5, 0.8333, 0.4682], ["N", 0.5, 0.3333, 0.4682], ["N", 0.6667, 0.6667, 0.4682], ["N", 0.8333, 1.0, 0.4682], ["N", 0.6667, 0.1667, 0.4682], ["N", 0.8333, 0.5, 0.4682], ["N", 0.0, 0.8333, 0.4682], ["N", 1.0, 0.3333, 0.4682], ["Ga", 0.1667, 0.6667, 0.4269], ["Ga", 0.3333, 1.0, 0.4269], ["Ga", 0.1667, 0.1667, 0.4269], ["Ga", 0.3333, 0.5, 0.4269], ["Ga", 0.5, 0.8333, 0.4269], ["Ga", 0.5, 0.3333, 0.4269], ["Ga", 0.6667, 0.6667, 0.4269], ["Ga", 0.8333, 1.0, 0.4269], ["Ga", 0.6667, 0.1667, 0.4269], ["Ga", 0.8333, 0.5, 0.4269], ["Ga", 0.0, 0.8333, 0.4269], ["Ga", 1.0, 0.3333, 0.4269], ["N", 0.0, 0.5, 0.4135], ["N", 0.1667, 0.8333, 0.4135], ["N", 0.0, 0.0, 0.4135], ["N", 0.1667, 0.3333, 0.4135], ["N", 0.3333, 0.6667, 0.4135], ["N", 0.3333, 0.1667, 0.4135], ["N", 0.5, 0.5, 0.4135], ["N", 0.6667, 0.8333, 0.4135], ["N", 0.5, 0.0, 0.4135], ["N", 0.6667, 0.3333, 0.4135], ["N", 0.8333, 0.6667, 0.4135], ["N", 0.8333, 0.1667, 0.4135], ["Ga", 0.0, 0.5, 0.3722], ["Ga", 0.1667, 0.8333, 0.3722], ["Ga", 0.0, 0.0, 0.3722], ["Ga", 0.1667, 0.3333, 0.3722], ["Ga", 0.3333, 0.6667, 0.3722], ["Ga", 0.3333, 0.1667, 0.3722], ["Ga", 0.5, 0.5, 0.3722], ["Ga", 0.6667, 0.8333, 0.3722], ["Ga", 0.5, 0.0, 0.3722], ["Ga", 0.6667, 0.3333, 0.3722], ["Ga", 0.8333, 0.6667, 0.3722], ["Ga", 0.8333, 0.1667, 0.3722], ["N", 0.1667, 0.6667, 0.3587], ["N", 0.3333, 1.0, 0.3587], ["N", 0.1667, 0.1667, 0.3587], ["N", 0.3333, 0.5, 0.3587], ["N", 0.5, 0.8333, 0.3587], ["N", 0.5, 0.3333, 0.3587], ["N", 0.6667, 0.6667, 0.3587], ["N", 0.8333, 1.0, 0.3587], ["N", 0.6667, 0.1667, 0.3587], ["N", 0.8333, 0.5, 0.3587], ["N", 0.0, 0.8333, 0.3587], ["N", 1.0, 0.3333, 0.3587], ["H", 0.3333, 1.0, 0.3373], ["H", 0.1667, 0.1667, 0.3373], ["H", 0.3333, 0.5, 0.3373], ["H", 0.5, 0.8333, 0.3373], ["H", 0.6667, 0.6667, 0.3373], ["H", 0.6667, 0.1667, 0.3373], ["H", 0.8333, 0.5, 0.3373], ["H", 0.0, 0.8333, 0.3373], ["H", 1.0, 0.3333, 0.3373], ["Ga", 0.002, 0.5047, 0.0012], ["Ga", 0.1679, 0.8384, 0.9993], ["Ga", 0.999, 0.0013, 0.9998], ["Ga", 0.1657, 0.3333, 0.9992], ["Ga", 0.3373, 0.671, 0.9982], ["Ga", 0.3381, 0.1723, 0.001], ["Ga", 0.4985, 0.4973, 0.9975], ["Ga", 0.6681, 0.8342, 0.0084], ["Ga", 0.5029, 0.0037, 0.998], ["Ga", 0.673, 0.3391, 0.0], ["Ga", 0.8339, 0.6704, 0.0002], ["Ga", 0.8325, 0.1672, 0.0], ["N", 0.1714, 0.6727, 0.0128], ["N", 0.3359, 0.0019, 0.0131], ["N", 0.1679, 0.1686, 0.0136], ["N", 0.3344, 0.5029, 0.0123], ["N", 0.5014, 0.837, 0.0133], ["N", 0.505, 0.3376, 0.0138], ["N", 0.6638, 0.6647, 0.0137], ["N", 0.8346, 0.0021, 0.0145], ["N", 0.6665, 0.1672, 0.0136], ["N", 0.8364, 0.5057, 0.0142], ["N", 0.0016, 0.8362, 0.0136], ["N", 0.0005, 0.3355, 0.0135], ["Ga", 0.1673, 0.6678, 0.0542], ["Ga", 0.3336, 0.0002, 0.0542], ["Ga", 0.1672, 0.1675, 0.0544], ["Ga", 0.3335, 0.5002, 0.0536], ["Ga", 0.4976, 0.834, 0.0552], ["Ga", 0.5009, 0.334, 0.0545], ["Ga", 0.6659, 0.6635, 0.0553], ["Ga", 0.8359, 0.0026, 0.0557], ["Ga", 0.6662, 0.1666, 0.0543], ["Ga", 0.8335, 0.5002, 0.0548], ["Ga", 0.0007, 0.8338, 0.0545], ["Ga", 0.0006, 0.3339, 0.0544], ["N", 0.0, 0.5, 0.0682], ["N", 0.1667, 0.8333, 0.0682], ["N", 0.0, 0.0, 0.0682], ["N", 0.1667, 0.3333, 0.0682], ["N", 0.3333, 0.6667, 0.0682], ["N", 0.3333, 0.1667, 0.0682], ["N", 0.5, 0.5, 0.0682], ["N", 0.6667, 0.8333, 0.0682], ["N", 0.5, 0.0, 0.0682], ["N", 0.6667, 0.3333, 0.0682], ["N", 0.8333, 0.6667, 0.0682], ["N", 0.8333, 0.1667, 0.0682], ["Ga", 0.0, 0.5, 0.1094], ["Ga", 0.1667, 0.8333, 0.1094], ["Ga", 0.0, 0.0, 0.1094], ["Ga", 0.1667, 0.3333, 0.1094], ["Ga", 0.3333, 0.6667, 0.1094], ["Ga", 0.3333, 0.1667, 0.1094], ["Ga", 0.5, 0.5, 0.1094], ["Ga", 0.6667, 0.8333, 0.1094], ["Ga", 0.5, 0.0, 0.1094], ["Ga", 0.6667, 0.3333, 0.1094], ["Ga", 0.8333, 0.6667, 0.1094], ["Ga", 0.8333, 0.1667, 0.1094], ["N", 0.1667, 0.6667, 0.1229], ["N", 0.3333, 1.0, 0.1229], ["N", 0.1667, 0.1667, 0.1229], ["N", 0.3333, 0.5, 0.1229], ["N", 0.5, 0.8333, 0.1229], ["N", 0.5, 0.3333, 0.1229], ["N", 0.6667, 0.6667, 0.1229], ["N", 0.8333, 1.0, 0.1229], ["N", 0.6667, 0.1667, 0.1229], ["N", 0.8333, 0.5, 0.1229], ["N", 0.0, 0.8333, 0.1229], ["N", 1.0, 0.3333, 0.1229], ["Ga", 0.1667, 0.6667, 0.1641], ["Ga", 0.3333, 1.0, 0.1641], ["Ga", 0.1667, 0.1667, 0.1641], ["Ga", 0.3333, 0.5, 0.1641], ["Ga", 0.5, 0.8333, 0.1641], ["Ga", 0.5, 0.3333, 0.1641], ["Ga", 0.6667, 0.6667, 0.1641], ["Ga", 0.8333, 1.0, 0.1641], ["Ga", 0.6667, 0.1667, 0.1641], ["Ga", 0.8333, 0.5, 0.1641], ["Ga", 0.0, 0.8333, 0.1641], ["Ga", 1.0, 0.3333, 0.1641], ["N", 0.0, 0.5, 0.1776], ["N", 0.1667, 0.8333, 0.1776], ["N", 0.0, 0.0, 0.1776], ["N", 0.1667, 0.3333, 0.1776], ["N", 0.3333, 0.6667, 0.1776], ["N", 0.3333, 0.1667, 0.1776], ["N", 0.5, 0.5, 0.1776], ["N", 0.6667, 0.8333, 0.1776], ["N", 0.5, 0.0, 0.1776], ["N", 0.6667, 0.3333, 0.1776], ["N", 0.8333, 0.6667, 0.1776], ["N", 0.8333, 0.1667, 0.1776], ["Ga", 0.0, 0.5, 0.2189], ["Ga", 0.1667, 0.8333, 0.2189], ["Ga", 0.0, 0.0, 0.2189], ["Ga", 0.1667, 0.3333, 0.2189], ["Ga", 0.3333, 0.6667, 0.2189], ["Ga", 0.3333, 0.1667, 0.2189], ["Ga", 0.5, 0.5, 0.2189], ["Ga", 0.6667, 0.8333, 0.2189], ["Ga", 0.5, 0.0, 0.2189], ["Ga", 0.6667, 0.3333, 0.2189], ["Ga", 0.8333, 0.6667, 0.2189], ["Ga", 0.8333, 0.1667, 0.2189], ["N", 0.1667, 0.6667, 0.2323], ["N", 0.3333, 1.0, 0.2323], ["N", 0.1667, 0.1667, 0.2323], ["N", 0.3333, 0.5, 0.2323], ["N", 0.5, 0.8333, 0.2323], ["N", 0.5, 0.3333, 0.2323], ["N", 0.6667, 0.6667, 0.2323], ["N", 0.8333, 1.0, 0.2323], ["N", 0.6667, 0.1667, 0.2323], ["N", 0.8333, 0.5, 0.2323], ["N", 0.0, 0.8333, 0.2323], ["N", 1.0, 0.3333, 0.2323], ["H", 0.3333, 1.0, 0.2538], ["H", 0.1667, 0.1667, 0.2538], ["H", 0.3333, 0.5, 0.2538], ["H", 0.5, 0.8333, 0.2538], ["H", 0.6667, 0.6667, 0.2538], ["H", 0.6667, 0.1667, 0.2538], ["H", 0.8333, 0.5, 0.2538], ["H", 0.0, 0.8333, 0.2538], ["H", 1.0, 0.3333, 0.2538], ["Y", 0.4882, 0.837, 0.658], ["O", 0.5339, 0.2302, 0.9084], ["Mg", 0.3284, 0.3312, 0.9392], ["O", 0.2123, 0.4022, 0.7996], ["Mg", 0.4858, 0.3287, 0.6525], ["O", 0.3469, 0.2518, 0.7347], ["O", 0.5742, 0.1247, 0.7448], ["Mg", 0.9842, 0.8621, 0.7077], ["O", 0.3465, 0.1773, 0.9621], ["O", 0.1785, 0.5253, 0.732], ["O", 0.5138, 0.1376, 0.6849], ["O", 0.0863, 0.2262, 0.7516], ["Y", 0.6044, 0.8828, 0.9249], ["Mg", 0.3222, 0.8418, 0.9398], ["Y", 0.679, 0.3822, 0.8787], ["Y", 0.7462, 0.6814, 0.7666], ["Mg", 0.6418, 0.7965, 0.7073], ["O", 0.8112, 0.2864, 0.677], ["Mg", 0.7774, 0.7168, 0.8823], ["O", 0.1316, 0.5542, 0.8496], ["O", 0.0408, 0.047, 0.6879], ["O", 0.8021, 0.5827, 0.9073], ["Y", 0.1005, 0.8014, 0.7779], ["O", 0.4818, 0.491, 0.6311], ["O", 0.4962, 0.9988, 0.9588], ["Y", 0.1785, 0.0035, 0.6542], ["O", 0.6502, 0.3198, 0.6302], ["Y", 0.9385, 0.5308, 0.8219], ["O", 0.7882, 0.03, 0.9068], ["O", 0.8003, 0.7953, 0.689], ["O", 0.8254, 0.6794, 0.9623], ["Y", 0.8498, 0.9823, 0.6602], ["Mg", 0.45, 0.955, 0.7711], ["Y", 0.0354, 0.3851, 0.7676], ["Y", 0.4417, 0.5385, 0.8745], ["O", 0.3272, 0.6539, 0.6268], ["O", 0.3323, 0.3248, 0.8574], ["O", 0.8339, 0.1604, 0.9619], ["Mg", 0.1697, 0.294, 0.834], ["O", 0.1749, 0.1408, 0.9165], ["Mg", 0.848, 0.3293, 0.9462], ["O", 0.0025, 0.4893, 0.6295], ["O", 0.771, 0.0169, 0.8338], ["Mg", 0.6414, 0.1624, 0.6514], ["O", 0.9801, 0.7204, 0.7366], ["O", 0.3493, 0.3419, 0.6814], ["O", 0.6739, 0.7181, 0.8078], ["O", 0.863, 0.3636, 0.7364], ["O", 0.6403, 0.544, 0.8587], ["O", 0.4422, 0.8962, 0.9024], ["Y", 0.2597, 0.7602, 0.8706], ["Y", 0.516, 0.4719, 0.7131], ["O", 0.6443, 0.4807, 0.6779], ["Mg", 0.6571, 0.6507, 0.6542], ["O", 0.3173, 0.4634, 0.9108], ["O", 0.1658, 0.3329, 0.9604], ["O", 0.8299, 0.1457, 0.6305], ["Mg", 0.4718, 0.0715, 0.884], ["Mg", 0.6828, 0.1565, 0.7078], ["O", 0.0388, 0.219, 0.8663], ["O", 0.8112, 0.653, 0.6305], ["O", 0.2797, 0.6948, 0.6759], ["O", 0.8447, 0.372, 0.8571], ["Mg", 0.8605, 0.0435, 0.8694], ["Mg", 0.1689, 0.0282, 0.948], ["Y", 0.174, 0.1054, 0.8721], ["O", 0.0083, 0.0002, 0.6297], ["Y", 0.6814, 0.322, 0.7705], ["Mg", 0.0079, 0.3795, 0.8741], ["O", 0.5459, 0.0366, 0.8066], ["Mg", 0.2533, 0.595, 0.8123], ["O", 0.9291, 0.9057, 0.8689], ["Mg", 0.9861, 0.4031, 0.7026], ["Mg", 0.518, 0.1852, 0.947], ["O", 0.1864, 0.9179, 0.6975], ["Mg", 0.6648, 0.592, 0.9368], ["Y", 0.931, 0.9036, 0.8203], ["O", 0.3502, 0.8442, 0.7377], ["O", 0.0013, 0.512, 0.9621], ["Y", 0.1735, 0.716, 0.7113], ["O", 0.4168, 0.7041, 0.8504], ["O", 0.9414, 0.8723, 0.776], ["O", 0.3498, 0.6982, 0.9596], ["O", 0.0977, 0.5946, 0.7888], ["O", 0.6668, 0.9707, 0.6888], ["O", 0.7668, 0.5296, 0.796], ["O", 0.1648, 0.853, 0.9591], ["Mg", 0.6044, 0.5042, 0.8177], ["O", 0.334, 0.1734, 0.6303], ["O", 0.9965, 0.0084, 0.9618], ["Y", 0.3816, 0.0717, 0.7213], ["O", 0.2934, 0.0117, 0.7783], ["Y", 0.1882, 0.515, 0.9348], ["O", 0.1612, 0.8277, 0.6298], ["O", 0.9744, 0.5679, 0.6894], ["O", 0.5597, 0.6727, 0.7404], ["O", 0.4981, 0.4859, 0.9593], ["Y", 0.979, 0.6641, 0.9364], ["Y", 0.8199, 0.4943, 0.6553], ["O", 0.4792, 0.3117, 0.7985], ["O", 0.1471, 0.1076, 0.8207], ["Y", 0.1617, 0.241, 0.7087], ["O", 0.5078, 0.6505, 0.6814], ["O", 0.0238, 0.7666, 0.8218], ["O", 0.098, 0.3533, 0.6769], ["O", 0.8441, 0.3175, 0.7978], ["O", 0.1685, 0.692, 0.9125], ["O", 0.6895, 0.3352, 0.9619], ["Y", 0.9838, 0.1565, 0.9312], ["Mg", 0.9548, 0.3142, 0.6493], ["Y", 0.5716, 0.8412, 0.8186], ["Y", 0.3186, 0.5029, 0.6601], ["Mg", 0.7279, 0.179, 0.8286], ["Mg", 0.1654, 0.6662, 0.6429], ["O", 0.6241, 0.7059, 0.9078], ["O", 0.9813, 0.3571, 0.9155], ["Y", 0.4005, 0.111, 0.8216], ["Y", 0.2505, 0.2237, 0.7777], ["Mg", 0.8508, 0.5314, 0.7224], ["O", 0.5112, 0.9968, 0.6297], ["Mg", 0.3737, 0.6753, 0.7496], ["O", 0.4024, 0.7502, 0.7881], ["O", 0.664, 0.8229, 0.6332], ["O", 0.5738, 0.1897, 0.852], ["O", 0.2901, 0.981, 0.8635], ["O", 0.6776, 0.4819, 0.741]]}, "definitions": "The barrier for holes is the channel's valence edge less the insulator's, and that for electrons is the insulator's conduction edge less the channel's. By our own rule, the glass's valence edge passes over one filled level for every 20 anions, which in oxides usually puts it 0.2 to 0.7 eV under the highest, and with nitrogen can put it further. Its conduction edge passes over up to as many empty levels that are spread over fewer than ten atoms.", "run_times": ["r²SCAN and HSE06 on the channel's crystal (4 atoms): 11 s on 16 vCPUs (Intel Xeon).", "melt, quench and vibrations of the glass with PET-MAD, 6 runs (108 atoms): 1,428 to 1,977 s each on 4 vCPUs (AMD EPYC).", "r²SCAN relaxation of the glass in the DFT code, 6 runs (108 atoms): 84 to 479 s each on 16 vCPUs (AMD EPYC, Intel Xeon).", "levels of the glass in the DFT code, once with HSE06 and twice with dielectric-dependent PBE0, 6 runs (108 atoms): 195 to 563 s each on 16 vCPUs (AMD EPYC, Intel Xeon).", "melt and quench of the insulator on the channel with PET-MAD, 10 runs (294 atoms): 842 to 1,812 s each on 16 vCPUs (AMD EPYC, Intel Xeon).", "r²SCAN relaxation of the stack in the DFT code, 10 runs (384 atoms): 378 to 953 s each on 16 vCPUs (AMD EPYC, Intel Xeon)."]}